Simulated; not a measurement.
{"what": "The passage of one Nb atom through monolayer 1H-MoSe₂ with a vacancy of one Mo and three of its Se neighbours (cut from the upper face).", "series": ["Metals through monolayer 1H-MoSe₂ with a vacancy of one Mo and three of its Se neighbours (cut from the upper face) (the metal changes)", "Nb through openings in monolayer 1H-MoSe₂ (the opening changes)"], "method": "Plane-wave PAW DFT in our DFT code, with a smooth cutoff about 450 eV, Gaussian smearing of 0.01 eV, a dipole correction and a search for lower electronic states at each minimum and top. Structures, and every value that names no other method, are from r²SCAN+rVV10 on Γ alone, at its own lattice constant. The values of HSE06+rVV10, rev-vdW-DF2, RPBE are single points at those structures, and not their own minima or saddles. HSE06's rVV10 has our DFT code's own fitted damping. RPBE has no dispersion. Each value under energies includes the change that r²SCAN+rVV10 gave on a Γ-centred 3×3 k-mesh. The periodic cell is neutral, with one guest, and the sheet free-standing, with no substrate, metal film or field. Energies are static, with no zero-point or thermal terms, and with collinear spin and no spin–orbit coupling.", "search": "The learned potential PET-MAD-S 1.6 proposed the structures: it dropped the atom on up to ten spots of each face (or of one, where they're alike) and put it at 16 random places in the sheet, all within 2.5 Å of the defect's middle, and relaxed 15 ways through, of which 1 had its minima relaxed in DFT. The minima and tops given here were then relaxed in r²SCAN+rVV10, with every atom free and the cell fixed, the tops by a climbing elastic band. The atom was also dropped into the widest channel in r²SCAN+rVV10 itself. The path is the lowest over all those hops, which may be joined through copies by symmetry. Hops that looked far lower than the highest weren't climbed. No path was tried on which the atom stays behind in place of one of the sheet's, so a lower route may exist.", "lab_check": "The barriers are unchecked, as we found no measured one for a metal's passage through a known opening. Against related measurements, mostly on supported sheets or bulk crystals, r²SCAN+rVV10 missed two of our marks. Taking a top under the free atom's energy plus 0.3 eV as passable, it gave 4 of 5 reported outcomes (3 of them inferred with DFT's help), but not the only one that was blocked, Au at bilayer silica. For K on graphene it gave a binding 46% (0.46 eV) stronger, and a height just over 7% lower, than those on graphite, against marks of 25% and 7%. It met our marks on 6 bond lengths in graphene's holes (1.2% off on average; 4 are EXAFS fits of N-doped carbon powders) and on adatoms' sites and magnetism (5 of 6 right, but not Co's site).", "known_errors": "The search can miss a lower path or minimum. A second one, with other random starts and twice the effort, moved 5 of 58 random cases' barriers by over 0.1 eV: one down by 0.4 eV (53%), and four up by 8 to 14%. Another learned potential led DFT to a barrier over 0.1 eV lower in 2 of 27 (by 4 to 5%), and to such a deeper minimum in 1 of 28 (by 7% of its binding). Cells about twice as large moved 10 barriers by 0.05 eV on average (1.5% of their mean, but 45% of the smallest), and their binding energies by up to 7%, though the cases that depend most on the k-mesh weren't among them. In 4 cases VASP, on the same structures, differed by up to 0.02 eV in the barrier (at most 8%) and up to 0.13 eV in the binding energy (29% of that one).", "definitions": "A minimum counts if the guest has pulled none of the sheet's atoms from its place and lies within 3.3 Å of the defect's axis, or else only where no other was found. A landing is the lowest such one that an atom dropped from that side relaxed into, which can lie within the sheet, or at which the proposed paths stopped at over 2.2 Å from the middle on that side, if the way from there has the same top. A barrier is the path's top over that landing, so it leaves out the energy to get away again afterwards. The binding energy is the free atom's and the empty sheet's, less that of the deepest minimum that counts, which needn't lie on the path. A height is over the sheet's middle plane, as that lies about the atom. The solid metal is bcc Nb.", "empty_sheet": {"cell": "Mo26Se51", "unstrained_lattice_constant_A": 3.304, "faces_are_alike": false, "widest_straight_channel_radius_to_the_nuclei_A": 1.8, "cell_moment_muB": {"r²SCAN+rVV10": 0.0, "HSE06+rVV10": 0.0, "rev-vdW-DF2": 0.0, "RPBE": 0.0}, "highest_filled_and_lowest_empty_level_from_the_upper_vacuum_eV": {"r²SCAN+rVV10": [-5.38, -4.5], "HSE06+rVV10": [-5.7, -4.41]}, "about": "This is the lowest form that was found from starts near the plain cut. One whose atoms have hopped to other sites could be lower.", "largest_move_as_the_opening_relaxed_A": 2.61, "rebuilt": "Its lowest form that was found, which is used here, has moved one Se from a height of -1.7 to 0.9 Å."}, "free_atom_moment_muB": {"r²SCAN+rVV10": 5.0, "HSE06+rVV10": 5.0, "rev-vdW-DF2": 5.0, "RPBE": 5.0}, "outcome": "In r²SCAN+rVV10 the opening holds the atom 5.8 eV more tightly than the perfect sheet does, so getting away costs more than passing.", "energies": {"barrier_from_above_eV": {"r²SCAN+rVV10": 0.12, "HSE06+rVV10": 0.2, "rev-vdW-DF2": 0.06, "RPBE": 0.01}, "barrier_from_below_eV": {"r²SCAN+rVV10": 0.22, "HSE06+rVV10": 0.16, "rev-vdW-DF2": 0.29, "RPBE": 0.29}, "binding_energy_eV": {"r²SCAN+rVV10": 8.02, "HSE06+rVV10": 8.06, "rev-vdW-DF2": 8.52, "RPBE": 7.65}, "top_over_the_free_atom_eV": {"r²SCAN+rVV10": -7.8, "HSE06+rVV10": -7.9, "rev-vdW-DF2": -8.23, "RPBE": -7.35}, "deepest_minimum_over_the_solid_metal_eV": {"r²SCAN+rVV10": -1.26}, "top_over_the_solid_metal_eV": {"r²SCAN+rVV10": -1.04}, "deepest_minimum_over_an_adatom_on_the_perfect_sheet_eV": {"r²SCAN+rVV10": -5.83, "HSE06+rVV10": -5.79, "rev-vdW-DF2": -6.06, "RPBE": -5.95}, "top_over_an_adatom_on_the_perfect_sheet_eV": {"r²SCAN+rVV10": -5.61, "HSE06+rVV10": -5.63, "rev-vdW-DF2": -5.77, "RPBE": -5.65}}, "agreement": {"barrier_from_above": "The 4 functionals span 0.19 eV (158% of r²SCAN+rVV10's value), and agree on the sign.", "binding_energy": "The 4 functionals span 0.87 eV (11% of r²SCAN+rVV10's value), and agree on the sign.", "top_over_the_free_atom": "The 4 functionals span 0.88 eV (11% of r²SCAN+rVV10's value), and agree on the sign."}, "landing_from_above": {"height_A": 0.28, "nearest_neighbours_A": {"Se": [2.53, 2.53, 2.57, 2.73], "Mo": [2.72, 2.73]}, "guest_hirshfeld_moment_muB": 0.2, "guest_bader_charge_e": 1.18, "largest_move_of_a_sheet_atom_A": 0.45, "cell_moment_muB": {"r²SCAN+rVV10": 1.0, "HSE06+rVV10": 1.0, "rev-vdW-DF2": 1.0, "RPBE": 1.0}, "highest_filled_and_lowest_empty_level_from_the_upper_vacuum_eV": {"r²SCAN+rVV10": [-5.32, -4.89], "HSE06+rVV10": [-5.62, -4.83]}}, "landing_from_below": {"height_A": -0.15, "nearest_neighbours_A": {"Se": [2.49, 2.49, 2.53], "Mo": [3.03, 3.03, 3.23, 3.23, 3.34, 3.34]}, "guest_hirshfeld_moment_muB": 0.05, "guest_bader_charge_e": 1.17, "largest_move_of_a_sheet_atom_A": 0.75, "cell_moment_muB": {"r²SCAN+rVV10": 1.0, "HSE06+rVV10": 1.0, "rev-vdW-DF2": 1.0, "RPBE": 1.0}, "highest_filled_and_lowest_empty_level_from_the_upper_vacuum_eV": {"r²SCAN+rVV10": [-5.57, -5.26], "HSE06+rVV10": [-5.81, -5.17]}}, "top_of_the_path": {"height_A": 0.2, "nearest_neighbours_A": {"Se": [2.52, 2.54, 2.58, 2.78], "Mo": [2.77, 2.79, 3.27]}, "guest_hirshfeld_moment_muB": 0.14, "guest_bader_charge_e": 1.21, "largest_move_of_a_sheet_atom_A": 0.59, "cell_moment_muB": {"r²SCAN+rVV10": 1.0, "HSE06+rVV10": 1.0, "rev-vdW-DF2": 1.0, "RPBE": 1.0}, "highest_filled_and_lowest_empty_level_from_the_upper_vacuum_eV": {"r²SCAN+rVV10": [-5.28, -5.02], "HSE06+rVV10": [-5.62, -4.9]}, "energy_of_bending_the_sheet_alone_eV": 1.3}, "path": {"about": "From above to below, in r²SCAN+rVV10, without the finer mesh. Energies count from the landing from above, and the images' include the smearing's entropy.", "steps": [{"minimum_eV": 0.0, "height_A": 0.28, "nearest_neighbours_A": {"Se": [2.53, 2.53, 2.57, 2.73], "Mo": [2.72, 2.73]}}, {"hop": "climbed", "top_eV": 0.11, "images_height_A": [0.28, 0.2, 0.1, -0.04, -0.15], "images_eV": [0.0, 0.11, 0.04, -0.02, -0.09], "images_cell_moment_muB": [1.0, 1.0, 1.0, 1.0, 1.0]}, {"minimum_eV": -0.09, "height_A": -0.15, "nearest_neighbours_A": {"Se": [2.49, 2.49, 2.53], "Mo": [3.03, 3.03, 3.23, 3.23, 3.34, 3.34]}}], "crosses_this_far_from_the_axis_A": 0.3, "higher_paths_tops_eV": [1.47]}, "structures": {"about": "Cartesian positions in Å, from r²SCAN+rVV10, of the guest and of 24 of the sheet's atoms about its way.", "cell": [[14.866, 8.583, 0.0], [-14.866, 8.583, 0.0], [0.0, 0.0, 17.0]], "empty": ["Mo 3.38 0.04 -0.09", "Se 4.93 -0.96 1.61", "Se 4.98 -0.91 -1.74", "Se -3.30 1.85 1.64", "Se -3.29 1.95 -1.73", "Se 1.49 -0.78 -1.33", "Mo -1.69 2.83 -0.02", "Se 0.00 1.38 0.90", "Mo 1.69 2.83 -0.02", "Se 3.30 1.85 1.64", "Se 3.29 1.95 -1.73", "Se 1.67 4.68 1.64", "Mo -1.67 -2.89 -0.21", "Se 0.00 -3.60 1.54", "Se 0.00 -3.84 -1.81", "Mo 1.67 -2.88 -0.21", "Se 3.24 -3.75 1.56", "Se 3.32 -3.85 -1.78", "Se -3.24 -3.75 1.56", "Se -3.32 -3.85 -1.78", "Se -4.93 -0.96 1.61", "Se -4.98 -0.91 -1.74", "Mo -3.38 0.04 -0.09", "Se -1.49 -0.77 -1.32"], "landing_from_above": ["Nb 0.01 -0.81 0.22", "Mo 3.29 -0.02 -0.09", "Se 4.88 -0.99 1.59", "Se 4.95 -0.92 -1.74", "Se -3.31 1.80 1.65", "Se -3.24 1.93 -1.69", "Se 1.60 -0.87 -1.75", "Mo -1.68 2.83 0.06", "Se 0.00 1.53 1.27", "Mo 1.68 2.83 0.06", "Se 3.31 1.80 1.65", "Se 3.24 1.92 -1.69", "Se 1.68 4.70 1.71", "Mo -1.73 -2.86 -0.26", "Se 0.00 -3.19 1.56", "Se 0.00 -3.85 -1.84", "Mo 1.73 -2.87 -0.26", "Se 3.25 -3.74 1.52", "Se 3.38 -3.86 -1.85", "Se -3.25 -3.74 1.52", "Se -3.38 -3.86 -1.85", "Se -4.88 -0.99 1.59", "Se -4.95 -0.92 -1.73", "Mo -3.29 -0.02 -0.09", "Se -1.60 -0.86 -1.75"], "landing_from_below": ["Nb 0.00 -0.17 -0.19", "Mo 3.23 -0.05 -0.13", "Se 4.85 -0.96 1.57", "Se 4.94 -0.91 -1.75", "Se -3.27 1.79 1.61", "Se -3.24 1.91 -1.68", "Se 1.65 -0.86 -1.93", "Mo -1.60 2.75 0.04", "Se 0.00 1.60 1.61", "Mo 1.60 2.75 0.03", "Se 3.27 1.79 1.61", "Se 3.24 1.91 -1.68", "Se 1.66 4.66 1.69", "Mo -1.63 -2.72 -0.22", "Se 0.00 -3.46 1.52", "Se 0.00 -3.80 -1.80", "Mo 1.63 -2.72 -0.22", "Se 3.20 -3.68 1.53", "Se 3.29 -3.82 -1.78", "Se -3.20 -3.69 1.53", "Se -3.29 -3.82 -1.78", "Se -4.85 -0.96 1.57", "Se -4.94 -0.91 -1.74", "Mo -3.23 -0.05 -0.13", "Se -1.65 -0.86 -1.93"], "top_of_the_path": ["Nb 0.06 -0.67 0.15", "Mo 3.26 -0.07 -0.11", "Se 4.88 -1.00 1.56", "Se 4.96 -0.92 -1.76", "Se -3.32 1.81 1.64", "Se -3.24 1.92 -1.68", "Se 1.64 -0.89 -1.83", "Mo -1.66 2.80 0.06", "Se -0.03 1.55 1.47", "Mo 1.62 2.80 0.08", "Se 3.28 1.77 1.64", "Se 3.21 1.90 -1.67", "Se 1.66 4.69 1.73", "Mo -1.71 -2.79 -0.25", "Se 0.02 -3.07 1.55", "Se -0.01 -3.82 -1.83", "Mo 1.74 -2.83 -0.29", "Se 3.25 -3.73 1.50", "Se 3.37 -3.87 -1.87", "Se -3.23 -3.71 1.53", "Se -3.35 -3.84 -1.83", "Se -4.87 -0.98 1.58", "Se -4.93 -0.92 -1.73", "Mo -3.26 -0.02 -0.09", "Se -1.55 -0.83 -1.78"]}, "run_times": ["relaxation with r²SCAN+rVV10 in our DFT code (3 atoms): 7 s on 8 vCPUs (AMD EPYC).", "starting structures, relaxed by the learned potential PET-MAD-S 1.6 (77 atoms): 65 s on 4 vCPUs (AMD EPYC).", "r²SCAN+rVV10 relaxations in our DFT code, with searches for lower electronic states, 38 runs (77 to 78 atoms): 201 to 3,246 s each on 16 vCPUs (AMD EPYC, AMD EPYC 9755, Intel Xeon).", "a search for resting places and paths, by the learned potential PET-MAD-S 1.6 (78 atoms): 513 s on 8 vCPUs (AMD EPYC).", "r²SCAN+rVV10 climbing elastic band in our DFT code, with a search for lower electronic states at its top, 4 runs (78 atoms): 1,980 to 8,792 s each on 16 vCPUs (AMD EPYC, AMD EPYC 9755, Intel Xeon).", "single points in our DFT code, with searches for lower electronic states, by r²SCAN+rVV10, rev-vdW-DF2, RPBE, 5 runs (1 to 78 atoms): 61 to 1,799 s each on 16 vCPUs (AMD EPYC, AMD EPYC 9755, Intel Xeon).", "HSE06+rVV10 single point in our DFT code, started from r²SCAN+rVV10's, with searches for lower electronic states, 3 runs (78 atoms): 53 to 105 s each on one H100.", "single points in our DFT code, with searches for lower electronic states, by r²SCAN+rVV10 (77 atoms): 1,564 s on 16 vCPUs (Intel Xeon).", "HSE06+rVV10 single point in our DFT code, started from r²SCAN+rVV10's, with searches for lower electronic states, 2 runs (1 to 77 atoms): 25 to 182 s each on one H200.", "r²SCAN+rVV10 relaxation of the solid metal in our DFT code (1 atoms): 9 s on 8 vCPUs (AMD EPYC)."]}